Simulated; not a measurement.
{"formula": "Sr2Rh2Si", "space_group": "C2/c", "property": "optical response and colour of a metal", "method": {"name": "r²SCAN", "program": "dft", "known_error": "In our tests on 21 metals, its reflectance near 633 nm missed the measured one by 4 percentage points in the median, but by 19 to 28 in copper, TiN and AuAl₂, and in an earlier test by 38 in VN."}, "notes": ["The spectrum is that of independent particles, without local fields or spin–orbit coupling. The free electrons' damping isn't calculated, but taken as 0.1 eV. The transitions between bands are smeared by 0.1 eV, and their lifetimes, which would smooth peaks and dips, are left out.", "A reflectance is a flat surface's at normal incidence, and the colour is that of its mirror reflection in daylight. They and ε are means over polarisations. The film is free-standing and has that mean ε, and the sunlight is AM1.5G. The sphere is far smaller than the wavelength, and a value for a range is a mean over photon energy.", "The lowest plasmon is taken as the first energy at which ε₁ rises through zero with an ε₂ under 2, or under 5 if that zero is sharp. The strongest peak of energy loss can lie far higher. Over 8 eV ε₁ often grazes zero, so the plasmon can be many eV wide, and another zero could have counted. Its energy hasn't been tested against measurement."], "values": {"unscreened_plasma_energy_of_free_electrons_eV": 2.67, "least_unscreened_plasma_energy_over_polarisations_eV": 1.6, "polarisation_of_plasmon_and_onset": "in the direction in which the crystal conducts best", "lowest_plasmon_eV": 10.87, "interband_onset_eV": null, "reflectance_percent": {"450 nm": 45, "550 nm": 51, "633 nm": 52, "650 nm": 53}, "permittivity_at_633_nm": {"ε1": 0.17, "ε2": 17}, "interband_ε2": {"0.5 eV": 41, "0.75 eV": 25, "1 eV": 22, "1.25 eV": 21, "1.5 eV": 17, "2 eV": 17, "3 eV": 8.8, "5 eV": 4.6}, "colour_CIELAB": {"L*": 76, "a*": 0, "b*": 5, "C*": 5}, "sunlight_absorbed_by_an_opaque_piece_percent": 48, "daylight_through_a_10_nm_film_percent": 31, "width_of_hyperbolic_range_eV": 0.0, "absorption_of_a_small_sphere_in_water_um2_per_um3": {"400 to 700 nm": 20, "700 to 1350 nm": 5.2}, "mean_interband_ε2_from_800_to_2500_nm": 23}, "structure": {"cell": {"a": 10.434, "b": 5.988, "c": 7.383, "beta": 100.96}, "sites": [["Sr", "8f", 0.1487, 0.1233, 0.1441], ["Rh", "8f", 0.1198, 0.3775, 0.51], ["Si", "4e", 0, 0.5712, 0.25]], "relaxed_in": "r²SCAN", "starting_structure": "a calculated one from the Alexandria database"}, "ground_state": {"method": "r²SCAN", "program": "dft", "energy_above_hull_meV_per_atom": 11, "magnetic_order": "none"}, "notes_on_the_results": {"notes": ["The free electrons' plasma energy is 2.67 eV (3.8 at 9° from c, 2.1 nearly perpendicular to the bc plane and 1.6 along b). The plasmon is given for light polarised in the direction in which the crystal conducts best. That polarisation's ε₁ first rises through zero at 6.87 eV, but with an ε₂ of 2.8 that is too damped to count as a plasmon. With such a loss a zero counts only if its width is under a fifth of its energy, and this one's width is more than that energy. The lowest zero that is sharp, or has little loss, is the plasmon at 10.87 eV.", "For light polarised in the direction in which the crystal conducts best, the ε₂ of the transitions between bands is already over 1 at 0.3 eV, the lowest energy that is looked at, so no onset is given. A clear window, in which it stays under 1 just above the plasmon, is looked for only where the plasmon lies under 5 eV.", "At 633 nm, by axis, ε is −5.4 + 15i at 6° from c, 2.8 + 17i along b and 3.0 + 21i nearly perpendicular to the bc plane. Depending on the polarisation, the reflectance runs from 48 to 57%, a contrast of 9 points.", "The absorption of a small sphere of it in water has no strong, clear peak between 0.5 and 5 eV, but rises to 86 μm² per μm³ by 5 eV. The sphere's plasmon needs ε₁ near −3.5 and a small ε₂.", "From 0.36 eV to 3.64 eV, ε₁ is negative for one polarisation and positive for another, and that is the widest of several such stretches. But to count as hyperbolic it has to be larger in size than ε₂ in both, and no such range is 0.05 eV wide. Within that stretch it comes nearest at 1.40 eV, where ε is −17 + 20i at 4° from c and 12 + 15i nearly perpendicular to the bc plane."]}, "run_times": {"this_property": ["r²SCAN single point with independent-particle optics (10 atoms, 288 k-points, 104 empty bands): 14 min on 16 vCPUs (AMD EPYC)."]}}